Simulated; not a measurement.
{"formula": "Cu2MoSe4", "space_group": "P-42m", "property": "point defect", "of": {"defect": "Mn on Cu's site"}, "method": {"name": "r²SCAN+rVV10 supercell at one k-point, searched from several starting structures in PBEsol, corrected for its size, and set against HSE06's band edges", "program": "VASP 6.6.1, with our DFT code for the band edges and the permittivity, and pydefect 0.10.1 for the correction", "known_error": "Twenty-nine levels of Ti to Cu, nearly all in tetrahedral semiconductors, were 0.2 eV from measured ones on average, but both in gaps of over 3.5 eV were 0.8 too high; formation energies were 0.5 eV off for Schottky and Frenkel pairs, nearly all in halides, and a like calculation of neutral oxygen vacancies was 0.8 eV off."}, "notes": ["Charges from +4 to −2 were calculated, in a supercell of 56 atoms whose images lie 11.0 Å apart. There, at one mean-value k-point, away from Γ, VASP relaxed 40 defect structures with PBEsol, and then, with r²SCAN+rVV10, the best at each charge that the defect held. A relaxation stops, often at its first step in the second functional, once it is predicted to gain under 4 meV more in the first or 8 meV in the second, and that gain is counted. One that runs out of steps may have up to 50 meV left. The size correction (after Kumagai and Oba) uses a static permittivity of 6.4 to 8.6 by axis.", "Where Mn has a partly filled d or f shell, its levels are less sure, since r²SCAN misplaces such a shell.", "The remaining notes are on the crystal's structure and ground state.", "r²SCAN+rVV10 puts Cu's and Ag's filled d levels too high, so such a compound's gap is typically 0.6 to 1.1 eV too narrow, and can close."], "caution": "Some of these results are doubtful; see the notes after them.", "values": {"host_band_gap_eV": 1.35, "stable_charges": [1, 0, -1], "transition_levels": [{"charges": "+1/0", "above_valence_band_eV": 0.18, "below_conduction_band_eV": 1.17}, {"charges": "0/-1", "above_valence_band_eV": 1.14, "below_conduction_band_eV": 0.22}], "formation_energy_with_fermi_level_at_valence_band_top_eV": {"+1": 1.03, "0": 1.21, "-1": 2.35}, "formation_energy_with_fermi_level_in_mid_gap_eV": 1.21, "growth_for_these_energies": {"favours_the_defect": "most", "chemical_potentials_from_elements_at_0_K_eV": {"Mn": -1.76, "Cu": -0.16}, "in_equilibrium_with": ["the phases into which the crystal would decompose, in its place", "solid CuSe from our own calculations", "solid Cu₃Se₂ from the Materials Project", "solid CuMn₂Se₄ (structure by analogy)"]}, "unpaired_electrons": {"+1": 5, "0": 4, "-1": 3}, "capture_of_a_carrier": {"charge_before": -1, "captures": "hole", "zero_phonon_line_eV": 1.14, "relaxation_energy_eV": 0.06, "mean_phonon_energy_meV": null, "huang_rhys_factor": null, "classical_barrier_to_nonradiative_capture_eV": null, "emission_peak_if_radiative_eV": 1.08, "emission_width_at_300_K_eV": 0.13}}, "structure": {"cell": {"a": 5.497, "c": 5.48}, "sites": [["Cu", "2e", 0.5, 0, 0], ["Mo", "1a", 0, 0, 0], ["Se", "4n", 0.2441, 0.2441, 0.2566]], "relaxed_in": "r²SCAN+rVV10", "starting_structure": "a calculated one from the Alexandria database"}, "ground_state": {"method": "r²SCAN+rVV10", "program": "our DFT code", "energy_above_hull_meV_per_atom": 45, "magnetic_order": "none"}, "notes_on_the_results": {"notes": ["Aligned by the mean electrostatic potential, HSE06's valence-band top lies 0.35 eV below r²SCAN+rVV10's, and its conduction-band bottom 0.17 eV above r²SCAN+rVV10's, whose gap is 0.83 eV with the supercell's settings. Unless it is said below, a deep level stays put while those edges move, so its depth changes by that edge's shift.", "At a charge of +1, with five unpaired electrons and 91% of the atoms' spin on one Mn, it has 4 Se at 2.49 Å and 2 Mo at 2.86 Å, where Cu had 4 Se at 2.40 Å and 2 Mo at 2.75 Å. At a charge of 0, with four unpaired electrons and 91% of the atoms' spin on one Mn, it has 4 Se at 2.46 Å and 2 Mo at 2.78 Å, where Cu had 4 Se at 2.40 Å and 2 Mo at 2.75 Å. At a charge of −1, with three unpaired electrons and 80% of the atoms' spin on one Mn, it has 4 Se at 2.43 Å and 2 Mo at 2.75 Å, where Cu had 4 Se at 2.40 Å and 2 Mo at 2.75 Å.", "These energies put the crystal 45 meV per atom above its competing phases of other formulas, so it is taken as level with them, which narrows the chemical potentials' range or fixes them.", "At a charge of −1 the defect can capture a hole from the valence-band top, which frees 1.14 eV. The atoms then move, by 1.3 amu^½ Å in mass-weighted distance, and give 0.06 eV to phonons, so the emission peaks at 1.08 eV. They relax too little within the cell for the phonons' energy to be told from noise, but by a classical estimate the band is 0.13 eV wide at half its height at 300 K. As it came, that energy is 21 meV, for a Huang–Rhys factor of 2.8, which is only for information. The two states' parabolas cross 4.8 eV up, which is the classical barrier to capture without light. Any error in HSE06's gap passes into these energies. This isn't the light of a transition within Mn's own d or f shells, which wasn't calculated. With so little relaxation the barrier can't be told from noise either. In our tests in GaN, this method's emission peaks were 0.15 to 0.9 eV too low.", "With the Fermi level at the valence-band top, the formation energy is 2.31 eV at a charge of +2 and 6.20 eV at −2. By these runs those charges are never stable, and in a larger cell the defect may not keep them.", "Elemental Mn is taken as antiferromagnetic, body-centred cubic δ-Mn. That came out below α-Mn, the real form at room temperature, in the collinear magnetic orders that we calculated.", "The level (+1/0) lies inside r²SCAN's own valence band, and would leave the gap if it moved with that edge to HSE06's. Only the nearest neighbours are listed, so longer bonds may be left out.", "The remaining notes are on the crystal's structure and ground state.", "Another structure of this formula, one built by analogy with a form of Cu₂WSe₄, in space group I-42m, lies 8 meV per atom below the crystal."]}, "run_times": {"this_property": ["Our DFT code, r²SCAN single point, 2 runs (7 atoms): 7 s (54 k-points) and 14 s (250 k-points) on 4 vCPUs (AMD EPYC).", "Our DFT code, r²SCAN single point with band energies, 4 runs (7 atoms): from 11 s (108 k-points, bands at 4 k-points) to 22 s (128 k-points, bands at 99 k-points) on 4 vCPUs, summing to 61 s.", "Our DFT code, HSE06 single point with band energies (7 atoms, 5×5×5 k-mesh, bands at 6 k-points): 60 s on 16 vCPUs (AMD EPYC).", "Our DFT code, r²SCAN DFPT Γ-point phonons, permittivity and Born charges with their ground state (7 atoms, 128 k-points, further k-points of its own for the field's response): 34 s on 16 vCPUs (AMD EPYC).", "pydefect, finite-size charge corrections, 41 runs: 2 to 4 s each on 4 vCPUs, summing to 95 s.", "Its runs, timed or not, include those on the perfect crystal, and any on an element, but not those behind its hull of competing phases."]}}